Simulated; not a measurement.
{"material": "amorphous Ge₇₂Si₁₅Bi₁₃ oxide", "family": "optical oxide films and glasses", "design": {"base": "Ge", "second": "Bi", "second_percent": 13, "third": "Si", "third_percent": 15, "fourth": null, "fourth_percent": 0}, "nominal_atomic_percent": {"Bi": 4.43, "Ge": 24.53, "O": 65.93, "Si": 5.11}, "method": "One cell of this glass, which learned potentials quenched from the melt and DFT then relaxed. One cell's values scatter about the glass's. Springs kept the hot anions from pairing. So fast a quench leaves more disorder than a real glass has, and the composition may really crystallise or unmix. VASP then calculated the cells in r²SCAN+rVV10 at one k-point, without spin. A cell counts as relaxed if no force is over 0.15 eV/Å. A learned potential proposes how the ions follow a strain or a field, and directions in which it slides are pinned. That can leave one cell's modulus a fifth too high. The moduli are Voigt's averages, an upper bound. Neighbours are counted within 1.32 times the cation's usual distance to its three nearest anions, and their means are over the cations. The mean bond length averages each kind of bond's median. The formation energy is from the elements' crystals and molecules, whose runs had their own cutoff and k-meshes, with no correction. The electrons' responses are plain r²SCAN's. The spectrum is of independent electrons on a finer mesh, with the empty bands raised by HSE06's shift. Tauc's line is fitted where α is 30,000 to 200,000 per cm, and no gap is given where it ends well below the cells' lowest transitions. The index is at 633 nm, from ε∞ in a finite field, with that spectrum's dispersion.", "check_against_measurements": {"summary": "Against measurements on dense films and bulk glasses of oxides and oxynitrides, this method's mean error, and its root-mean-square error in a change, were: density 1% low and 5% (45 cases); Young's modulus 18% low and 21% (29 cases); index 1% high and 3% (34 cases); dielectric constant κ 3% low and 37% (76 cases); Tauc gap 13% low and 23% (31 cases, and 1 with no value). Over amorphous materials of all sorts, they were 1% high and 2% for 50 bond lengths, and 1% high and 13% for 53 coordination numbers. No formation energy or thermal conductivity was compared.", "properties": {"density": {"bar": "met", "least_change_taken_as_resolved": "12%"}, "Young's modulus": {"bar": "missed, with an error in a change of 21% (23% among films), against a bar of 11% and 64% for predicting no change", "least_change_taken_as_resolved": "26%"}, "refractive index": {"bar": "missed, with an error in a change of 4.1% among films, against a bar of 3.5% and 19% for predicting no change", "least_change_taken_as_resolved": "7%"}, "dielectric constant κ": {"bar": "missed, with an error in a change of 37% (45% among films), against a bar of 15% and 90% for predicting no change", "least_change_taken_as_resolved": "57%"}, "Tauc gap": {"bar": "missed, with an error in a change of 23%, against a bar of 9% and 39% for predicting no change", "least_change_taken_as_resolved": "26%"}, "mean bond length": {"bar": "missed, with an error in a change of 2.7% among films, against a bar of 2% and 22% for predicting no change", "least_change_taken_as_resolved": "4%"}, "mean coordination number": {"bar": "missed, with an error in a change of 13% (15% among films), against a bar of 10% and 69% for predicting no change", "least_change_taken_as_resolved": "17%"}}}, "atoms_in_the_cell": {"Bi": 4, "Ge": 24, "O": 64, "Si": 5}, "density_g_per_cm3": 3.591, "youngs_modulus_gpa": 31.444, "mean_coordination": 4.03, "mean_bond_length_angstrom": 1.779, "formation_energy_ev_per_atom": -1.849, "static_dielectric_constant": 5.489, "refractive_index": 1.6, "tauc_gap_ev": 4.915, "bulk_modulus_gpa": 17.533, "shear_modulus_gpa": 13.09, "electronic_dielectric_constant": 2.499, "hse06_gap_between_levels_at_gamma_ev": 4.54, "failures": [], "structure_from_the_learned_potential": {"cubic_cell_side_angstrom": 12.096, "positions_angstrom": {"Bi": [[10.473, 9.141, 11.876], [0.24, 2.962, 2.05], [1.109, 5.875, 11.897], [8.088, 0.281, 0.142]], "Ge": [[2.391, 6.122, 8.714], [5.34, 6.204, 3.829], [3.247, 9.617, 3.958], [5.258, 7.303, 9.088], [8.842, 3.003, 6.613], [1.401, 0.402, 3.913], [11.248, 5.488, 3.777], [3.486, 4.011, 2.572], [9.776, 12.042, 7.505], [6.401, 9.14, 3.656], [6.042, 2.555, 1.366], [7.549, 10.906, 5.878], [8.119, 6.969, 8.4], [10.095, 5.781, 1.006], [7.066, 3.51, 4.147], [10.993, 6.768, 9.614], [7.095, 11.998, 8.782], [8.063, 3.65, 11.609], [0.94, 7.943, 2.529], [2.61, 0.761, 6.898], [3.7, 7.781, 6.412], [6.63, 3.016, 8.996], [7.262, 9.248, 10.129], [4.356, 2.682, 5.257]], "O": [[4.785, 8.285, 7.69], [11.679, 4.948, 1.158], [4.391, 2.696, 1.862], [11.249, 5.81, 11.072], [8.41, 9.521, 11.376], [9.063, 12.026, 1.985], [9.861, 10.364, 3.896], [6.842, 9.391, 5.364], [2.925, 1.825, 8.22], [8.94, 2.205, 12.037], [4.274, 3.563, 6.742], [7.578, 9.925, 2.64], [7.225, 3.318, 2.44], [1.035, 0.694, 5.772], [1.814, 1.814, 3.123], [11.834, 3.841, 3.837], [9.815, 5.67, 2.789], [3.851, 6.468, 9.65], [11.111, 8.475, 10.022], [9.147, 10.706, 6.584], [3.369, 3.722, 4.296], [9.967, 4.17, 7.211], [9.936, 7.502, 0.849], [10.869, 5.971, 5.393], [2.478, 4.353, 8.597], [6.486, 1.338, 9.526], [6.623, 11.787, 7.098], [9.655, 1.458, 6.671], [11.279, 6.325, 7.931], [3.7, 1.046, 5.592], [11.481, 11.733, 7.726], [11.904, 11.928, 3.465], [3.068, 9.232, 5.659], [12.05, 9.306, 3.014], [8.711, 5.058, 0.248], [2.421, 6.82, 7.111], [5.884, 8.203, 10.455], [1.092, 6.632, 9.712], [6.348, 3.451, 11.992], [6.352, 5.029, 4.621], [7.785, 11.86, 4.417], [1.953, 11.301, 7.415], [9.187, 6.523, 9.678], [12.079, 10.336, 5.514], [6.527, 6.216, 8.536], [5.924, 2.269, 4.677], [6.37, 0.873, 1.138], [4.407, 5.525, 2.505], [8.603, 3.316, 4.912], [2.465, 11.16, 3.794], [0.771, 7.746, 0.804], [7.24, 2.982, 7.344], [4.369, 6.901, 5.081], [6.473, 10.802, 9.854], [8.805, 6.546, 6.862], [0.547, 6.537, 3.445], [7.847, 8.718, 8.549], [4.944, 3.475, 9.196], [7.882, 3.849, 9.859], [1.995, 4.166, 1.72], [8.867, 12.084, 8.993], [2.594, 8.407, 2.893], [6.352, 7.473, 3.186], [4.864, 9.93, 3.423]], "Si": [[8.577, 11.1, 3.191], [11.454, 10.436, 3.968], [10.236, 5.744, 6.832], [3.665, 3.334, 8.212], [0.493, 11.382, 6.624]]}}, "structure_relaxed_by_dft": {"cubic_cell_side_angstrom": 12.007, "positions_angstrom": {"Bi": [[10.47, 9.147, 11.841], [0.159, 2.878, 2.029], [1.114, 5.768, 11.864], [8.088, 0.296, 0.081]], "Ge": [[2.318, 6.138, 8.643], [5.269, 6.139, 3.789], [3.272, 9.57, 3.906], [5.201, 7.254, 9.111], [8.786, 2.966, 6.543], [1.399, 0.404, 3.895], [11.106, 5.404, 3.729], [3.422, 3.929, 2.538], [9.69, 11.93, 7.451], [6.378, 9.04, 3.559], [6.0, 2.5, 1.304], [7.474, 10.794, 5.808], [8.036, 6.909, 8.382], [10.008, 5.781, 0.945], [7.043, 3.475, 4.067], [10.945, 6.76, 9.574], [6.988, 11.921, 8.707], [8.031, 3.657, 11.49], [0.953, 7.844, 2.543], [2.625, 0.733, 6.879], [3.72, 7.8, 6.394], [6.56, 3.038, 8.906], [7.22, 9.201, 10.114], [4.373, 2.622, 5.207]], "O": [[4.792, 8.256, 7.702], [11.568, 4.88, 1.193], [4.345, 2.642, 1.799], [11.112, 5.815, 11.08], [8.4, 9.552, 11.325], [9.068, 11.918, 1.926], [9.785, 10.255, 3.878], [6.775, 9.275, 5.285], [2.899, 1.847, 8.172], [8.956, 2.251, 11.965], [4.31, 3.524, 6.684], [7.557, 9.828, 2.547], [7.185, 3.305, 2.354], [1.053, 0.67, 5.755], [1.793, 1.817, 3.083], [11.679, 3.745, 3.837], [9.681, 5.611, 2.737], [3.743, 6.474, 9.646], [11.051, 8.478, 9.961], [9.058, 10.576, 6.552], [3.344, 3.652, 4.269], [9.901, 4.118, 7.193], [9.903, 7.522, 0.928], [10.733, 5.914, 5.341], [2.43, 4.38, 8.449], [6.354, 1.357, 9.422], [6.528, 11.674, 7.022], [9.598, 1.414, 6.571], [11.178, 6.298, 7.88], [3.716, 0.984, 5.563], [11.394, 11.617, 7.702], [11.801, 11.847, 3.462], [3.17, 9.283, 5.637], [11.978, 9.23, 2.973], [8.573, 5.113, 0.214], [2.366, 6.916, 7.078], [5.857, 8.137, 10.482], [1.007, 6.589, 9.666], [6.308, 3.38, 11.824], [6.264, 4.949, 4.589], [7.722, 11.759, 4.349], [1.959, 11.188, 7.413], [9.129, 6.517, 9.657], [0.012, 10.229, 5.485], [6.45, 6.135, 8.561], [5.924, 2.197, 4.581], [6.346, 0.813, 1.112], [4.31, 5.47, 2.478], [8.584, 3.31, 4.838], [2.459, 11.084, 3.668], [0.834, 7.669, 0.805], [7.169, 2.939, 7.246], [4.359, 6.87, 5.078], [6.401, 10.746, 9.833], [8.688, 6.464, 6.834], [0.526, 6.429, 3.43], [7.756, 8.666, 8.512], [4.89, 3.55, 9.145], [7.885, 3.808, 9.728], [1.932, 4.1, 1.671], [8.764, 0.024, 8.934], [2.603, 8.27, 2.96], [6.302, 7.37, 3.101], [4.865, 9.871, 3.296]], "Si": [[8.536, 11.005, 3.13], [11.376, 10.341, 3.949], [10.137, 5.694, 6.794], [3.635, 3.356, 8.135], [0.508, 11.268, 6.61]]}}, "run_times": ["melt and quench on the learned potential PET-MAD-S 1.6 (with VASP's single points, to correct its pressure), 6 runs (97 to 102 atoms): 7,227 to 9,920 s each on 4 vCPUs (AMD EPYC).", "r²SCAN+rVV10 relaxation in VASP, 6 runs (97 to 102 atoms): 932 to 3,173 s each on 16 vCPUs (AMD EPYC, Intel Xeon).", "r²SCAN response to a field in VASP, 4 runs (97 to 102 atoms): 3,054 to 3,350 s each on 16 vCPUs (AMD EPYC).", "r²SCAN response to a field in VASP (again, by damped steps, as the Born charges had missed their sum rule), 2 runs (97 atoms): 3,081 to 3,467 s each on 16 vCPUs (AMD EPYC, Intel Xeon).", "r²SCAN+rVV10 force constants in VASP, 3 runs (97 atoms): 1,759 to 2,244 s each on 16 vCPUs (AMD EPYC, Intel Xeon).", "r²SCAN+rVV10 elastic constants in VASP, 6 runs (97 to 102 atoms): 1,637 to 3,330 s each on 16 vCPUs (AMD EPYC).", "HSE06 levels in VASP, 4 runs (97 to 102 atoms): 251 to 344 s each on 16 vCPUs (AMD EPYC, Intel Xeon).", "r²SCAN optical spectrum in VASP, 4 runs (97 to 102 atoms): 641 to 776 s each on 16 vCPUs (AMD EPYC, Intel Xeon).", "r²SCAN response to a field in VASP (again, by damped steps, as the Born charges had missed their sum rule), with no result: 6,748 s on 16 vCPUs (AMD EPYC)."]}